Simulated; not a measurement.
{"formula": "Zn2V2O7", "space_group": "C2/c", "property": "surface energy and band edges", "of": {"face": "(1 1 -1)", "termination": "O, with O at 0.10 Å and ZnO at 0.22 Å beneath it as cut"}, "method": {"name": "r²SCAN on a slab, with HSE06 for the band edges that are marked so", "program": "dft", "known_error": "In our tests on ten faces, ionisation energies were on average 0.4 eV off in HSE06 and 0.8 in r²SCAN, and up to 1.1 and 1.7 too low (MgO), and seven faces' affinities 0.3 and 0.4 eV off on average, and up to 0.9 and 1.2; the surface energy is untested."}, "notes": ["The cut breaks 11.0 Zn–O (1.98 to 2.09 Å) bonds per nm², for the two new faces together.", "The slab is bare and stoichiometric. A learned potential (PET-OMat) chose its cut and starting positions, from which r²SCAN relaxed it, with its middle held. A reconstruction may have been missed.", "The remaining notes are on the crystal's structure and ground state.", "In our tests on thirteen oxides of pentavalent V, the gap in r²SCAN was from 13% narrower than the measured one to 30% wider, and more often wider."], "values": {"surface_energy_J_per_m2": 0.58, "ionisation_energy_eV": 7.39, "electron_affinity_eV": 4.59, "ionisation_energy_hse06_eV": 8.2, "electron_affinity_hse06_eV": 4.16, "gap_at_face_eV": 2.8, "tensile_surface_stress_averaged_over_directions_N_per_m": 1.8, "outer_atoms_move_out_from_slab_middle_A": {"O": -0.02}}, "structure": {"cell": {"a": 7.466, "b": 8.264, "c": 10.099, "beta": 111.62}, "sites": [["Zn", "8f", 0.1774, 0.0744, 0.4792], ["V", "8f", 0.2439, 0.2546, 0.7937], ["O", "4e", 0, 0.6887, 0.25], ["O", "8f", 0.1108, 0.0962, 0.1048], ["O", "8f", 0.2151, 0.2704, 0.3617], ["O", "8f", 0.2162, 0.4167, 0.1143]], "relaxed_in": "r²SCAN", "starting_structure": "a calculated one from the Materials Project", "slab": {"atoms": 66, "thickness_A": 15.9, "surface_cell": {"a": 5.57, "b": 10.11, "gamma": 75.6}}}, "ground_state": {"method": "r²SCAN", "program": "dft", "energy_above_hull_meV_per_atom": 0, "magnetic_order": "none"}, "run_times": {"this_property": ["The learned potential PET-OMat, first guess at the structure, which DFT may not use (22 atoms): 11 s on 4 vCPUs (AMD EPYC).", "The learned potential PET-OMat, screening and relaxations of candidate slabs, 4 runs: from 2.1 min (at most 128 atoms, 1 face) to 11 min (at most 128 atoms, 13 faces) on 16 vCPUs, summing to 22 min.", "r²SCAN relaxation in a fixed cell, 6 runs (cell with vacuum): from 95 s (44 atoms, 9 k-points, 7 steps) to 7.4 min (110 atoms, 6 k-points, 8 steps) on 16 vCPUs, summing to 25 min.", "r²SCAN single point, 9 runs (cell with vacuum): from 12 s (44 atoms, 9 k-points) to 2.4 min (110 atoms, 8 k-points) on 16 vCPUs, summing to 6.4 min.", "r²SCAN single point, 3 runs (22 atoms): from 12 s (48 k-points) to 16 s (40 k-points) on 4 vCPUs (AMD EPYC), summing to 41 s.", "r²SCAN single point with band energies, 3 runs (cell with vacuum): from 2.5 min (66 atoms, 16 k-points, bands at 38 k-points) to 8.6 min (110 atoms, 8 k-points, bands at 22 k-points) on 16 vCPUs (Intel Xeon), summing to 14 min.", "r²SCAN single point with band energies, 2 runs (22 atoms, 30 k-points, bands at 1 k-point): 9 s each on 4 vCPUs (AMD EPYC).", "HSE06 single point with band energies (22 atoms, 30 k-points, bands at 2 k-points): 52 s on 16 vCPUs (AMD EPYC).", "HSE06 single point, 3 runs (cell with vacuum): from 6.0 min (44 atoms, 9 k-points) to 24 min (66 atoms, 3 k-points) on 16 vCPUs (AMD EPYC), summing to 37 min.", "Together these used 28 vCPU-hours.", "These runs were for 3 cuts of its faces together."]}}